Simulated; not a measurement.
{"formula": "Li5VO4", "space_group": "P-1", "property": "altermagnetism and spin splitting", "method": {"name": "r²SCAN+U (U = 1 eV on V)", "program": "dft", "known_error": "Its classing of a given order agreed with a second analysis for all 137 antiferromagnets in our tests, so it is as sure as the calculated order and structure."}, "notes": ["The remaining notes are on the crystal's structure and ground state.", "In our tests on oxides, the gap in r²SCAN with a U missed measured ones by 0.5 eV on average, and was about as often too wide as too narrow.", "r²SCAN+U can choose the wrong magnetic order, or give one to a crystal that really has none.", "With a U, an order of the d orbitals can distort a crystal far more than it really does."], "values": {"is_altermagnet": false, "largest_spin_moment_within_a_sphere_μB": 1.53}, "structure": {"cell": {"a": 3.106, "b": 5.05, "c": 5.261, "alpha": 88.12, "beta": 88.49, "gamma": 88.94}, "sites": [["Li", "1a", 0, 0, 0], ["Li", "2i", 0.0057, 0.6224, 0.6753], ["Li", "2i", 0.4966, 0.6575, 0.1522], ["V", "1f", 0.5, 0, 0.5], ["O", "2i", 0.0128, 0.225, 0.6595], ["O", "2i", 0.4962, 0.7554, 0.8101]], "relaxed_in": "r²SCAN+U (U = 1 eV on V)", "starting_structure": "a calculated one from the Open Quantum Materials Database"}, "ground_state": {"method": "r²SCAN+U", "program": "dft", "energy_above_hull_meV_per_atom": 29, "magnetic_order": "antiferromagnetic"}, "notes_on_the_results": {"notes": ["In the calculated order, spins are opposed in all of the V–V pairs at 3.11 Å. The real crystal's pattern can be another.", "It isn't an altermagnet, since a translation takes one spin's atoms to the other's, which makes the two spins' bands the same at every k-point. None of the orders that were searched is one.", "The remaining notes are on the crystal's structure and ground state.", "The crystal's relaxation began in space group P2/m with 10 atoms in the primitive cell, and didn't keep that symmetry."]}}